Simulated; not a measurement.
{"material": "amorphous B₅₆N₄₄ at 3.434 g/cm³", "family": "covalent amorphous films", "design": {"base": "B", "second": "N", "second_percent": 44, "third": null, "third_percent": 0, "fourth": null, "fourth_percent": 0, "packing": 99}, "nominal_atomic_percent": {"B": 56.0, "N": 44.0}, "method": "One cell of this glass, which learned potentials quenched from the melt and DFT then relaxed. One cell's values scatter about the glass's. Springs hindered gas molecules from forming while it was hot, and where there is Si they also hinder any O from bonding to C or H. The density is an input. So fast a quench leaves far more dangling bonds than a real film has, and the composition may really crystallise or unmix. VASP then calculated the cells in r²SCAN+rVV10 at one k-point, without spin. A cell counts as relaxed if no force is over 0.15 eV/Å. A learned potential proposes how the ions follow a strain or a field, and directions in which it slides are pinned. That can leave one cell's modulus a fifth too high. The moduli are Voigt's averages, an upper bound. Neighbours are counted within 0.4 Å of the sum of their covalent radii but not across four-membered rings, and their means are over the atoms other than hydrogen. The mean bond length averages each kind of bond's median, and leaves out bonds to hydrogen. The formation energy is from the elements' crystals and molecules, whose runs had their own cutoff and k-meshes, with no correction. The electrons' responses are plain r²SCAN's. The spectrum is of independent electrons on a finer mesh, with the empty bands raised by HSE06's shift. The index is at 633 nm, from ε∞ in a finite field, with that spectrum's dispersion. A defect's absorption can pull a cell's index below √ε∞.", "check_against_measurements": {"summary": "Against measurements on deposited films, at their measured densities, this method's mean error, and its root-mean-square error in a change, were: Young's modulus 15% high and 31% (9 cases, and 4 with no value); index 31% high and 76% (10 cases, and 7 with no value); dielectric constant κ 4% low and 23% (13 cases, and 1 with no value). Over amorphous materials of all sorts, they were 1% high and 2% for 50 bond lengths, and 1% high and 13% for 53 coordination numbers. The index did no better than predicting no change. No formation energy or thermal conductivity was compared.", "properties": {"Young's modulus": {"bar": "missed, with an error in a change of 31%, against a bar of 22% and 143% for predicting no change", "least_change_taken_as_resolved": "37%"}, "dielectric constant κ": {"bar": "missed, with an error in a change of 23%, against a bar of 15% and 40% for predicting no change", "least_change_taken_as_resolved": "27%"}, "mean bond length": {"bar": "missed, with an error in a change of 2.7% among films, against a bar of 2% and 22% for predicting no change", "least_change_taken_as_resolved": "4%"}, "mean coordination number": {"bar": "missed, with an error in a change of 13% (15% among films), against a bar of 10% and 69% for predicting no change", "least_change_taken_as_resolved": "17%"}}, "failed": {"refractive index": "an error in a change of 76%, against a bar of 3.5% and 18% for predicting no change"}}, "atoms_in_the_cell": {"B": 56, "N": 44}, "density_g_per_cm3": 3.434, "youngs_modulus_gpa": 718.187, "mean_coordination": 4.06, "mean_bond_length_angstrom": 1.552, "formation_energy_ev_per_atom": -0.679, "pressure_gpa": 35.771, "refractive_index": 2.446, "bulk_modulus_gpa": 412.414, "shear_modulus_gpa": 296.83, "electronic_dielectric_constant": 5.593, "hse06_gap_between_levels_at_gamma_ev": 2.348, "failures": ["It gave no ions' response. The learned potential, which proposes the ions' moves, kept sliding into other minima."], "structure_from_the_learned_potential": {"cubic_cell_side_angstrom": 8.391, "positions_angstrom": {"B": [[2.521, 3.032, 5.227], [5.579, 0.959, 7.1], [3.186, 7.155, 3.38], [5.102, 5.396, 0.01], [2.038, 5.022, 5.495], [4.993, 6.041, 4.941], [3.568, 1.103, 5.782], [8.195, 2.93, 0.389], [6.983, 7.925, 3.674], [2.869, 1.877, 3.076], [1.237, 6.005, 2.842], [4.372, 3.29, 0.894], [2.712, 6.979, 5.888], [5.682, 2.325, 0.556], [0.508, 3.525, 2.606], [4.636, 3.368, 6.789], [6.892, 3.937, 5.057], [1.177, 1.034, 4.599], [6.905, 6.28, 5.428], [7.988, 0.359, 8.215], [1.494, 1.572, 1.239], [6.42, 3.052, 2.983], [0.507, 6.633, 6.863], [6.578, 6.777, 7.686], [7.534, 4.693, 7.262], [5.524, 6.889, 2.008], [7.774, 0.18, 6.001], [2.4, 2.716, 7.522], [4.981, 7.814, 4.752], [4.634, 4.445, 2.191], [7.758, 7.083, 1.559], [6.95, 4.814, 1.185], [3.876, 7.713, 7.869], [3.363, 4.651, 3.256], [4.378, 5.674, 6.461], [5.786, 8.217, 0.899], [6.031, 1.57, 4.823], [2.924, 3.764, 1.796], [5.206, 1.01, 2.71], [1.531, 7.554, 0.794], [5.204, 4.793, 3.854], [1.667, 0.336, 7.026], [7.515, 5.416, 3.323], [0.891, 5.178, 0.661], [1.007, 3.811, 7.027], [0.686, 6.99, 4.241], [4.552, 4.408, 5.307], [5.901, 3.589, 1.528], [0.815, 8.337, 3.145], [3.065, 8.227, 2.112], [2.85, 4.605, 7.861], [7.551, 1.274, 1.983], [3.178, 6.022, 1.351], [7.11, 2.342, 6.785], [8.047, 1.789, 4.302], [3.885, 1.542, 0.657]], "N": [[7.824, 2.42, 2.97], [0.541, 5.286, 7.568], [7.122, 4.939, 5.916], [7.59, 6.646, 4.196], [0.872, 7.887, 7.89], [4.253, 4.15, 8.038], [0.04, 4.05, 1.228], [4.95, 6.624, 7.462], [1.884, 2.71, 2.294], [2.368, 4.851, 0.819], [6.596, 5.302, 8.209], [2.754, 5.935, 2.808], [1.633, 0.238, 1.939], [3.152, 4.294, 4.664], [0.825, 0.683, 5.955], [6.133, 1.153, 1.496], [3.353, 2.493, 6.429], [7.081, 2.57, 5.348], [5.7, 2.454, 7.357], [3.013, 7.344, 0.711], [7.856, 8.283, 2.535], [6.879, 6.021, 2.075], [5.027, 0.705, 5.645], [7.184, 0.573, 4.675], [3.802, 1.121, 2.154], [2.927, 5.599, 6.709], [4.747, 0.414, 8.268], [0.735, 6.461, 1.426], [3.72, 7.038, 4.722], [4.622, 5.757, 1.423], [7.996, 3.262, 7.45], [5.489, 7.934, 3.324], [0.026, 1.551, 0.765], [2.416, 1.653, 0.077], [7.15, 0.902, 7.111], [7.088, 7.689, 0.359], [5.453, 2.114, 3.629], [6.586, 4.327, 3.73], [2.992, 8.254, 6.65], [2.636, 1.602, 4.495], [7.472, 7.109, 6.48], [1.345, 6.511, 5.476], [1.281, 3.761, 5.638], [0.511, 4.832, 3.32]]}}, "structure_relaxed_by_dft": {"cubic_cell_side_angstrom": 8.391, "positions_angstrom": {"B": [[2.539, 2.978, 5.216], [5.605, 0.95, 7.107], [3.209, 7.167, 3.358], [5.117, 5.409, 0.013], [2.087, 4.968, 5.535], [4.948, 6.068, 4.875], [3.6, 1.077, 5.815], [7.902, 2.984, 0.508], [6.999, 7.937, 3.677], [2.875, 1.86, 3.022], [1.281, 6.115, 2.728], [4.413, 3.237, 0.851], [2.7, 6.976, 5.889], [5.793, 2.304, 0.563], [0.548, 3.575, 2.645], [4.676, 3.374, 6.79], [6.542, 3.976, 5.097], [1.389, 0.772, 4.55], [6.87, 6.287, 5.46], [7.987, 0.389, 8.223], [1.446, 1.599, 1.195], [6.397, 3.061, 2.996], [0.511, 6.628, 6.855], [6.605, 6.799, 7.697], [7.478, 4.711, 7.266], [5.519, 6.891, 2.019], [7.798, 0.18, 5.991], [2.469, 2.787, 7.513], [4.996, 7.787, 4.777], [4.643, 4.402, 2.153], [7.773, 7.103, 1.551], [6.968, 4.864, 1.203], [3.893, 7.706, 7.866], [3.405, 4.647, 3.26], [4.406, 5.696, 6.442], [5.791, 8.206, 0.914], [5.958, 1.553, 4.843], [2.977, 3.757, 1.754], [5.201, 1.015, 2.706], [1.538, 7.573, 0.745], [5.204, 4.833, 3.838], [1.734, 0.479, 7.119], [7.442, 5.459, 3.307], [0.906, 5.166, 0.649], [0.882, 3.875, 6.996], [0.593, 6.454, 4.254], [4.597, 4.38, 5.326], [6.029, 3.558, 1.509], [0.886, 8.294, 3.127], [3.065, 8.226, 2.063], [2.881, 4.564, 7.852], [7.591, 1.249, 2.041], [3.204, 6.017, 1.33], [7.094, 2.358, 6.803], [7.805, 1.903, 4.418], [3.882, 1.542, 0.62]], "N": [[7.941, 2.415, 3.08], [0.534, 5.292, 7.558], [7.013, 4.956, 5.938], [7.515, 6.633, 4.219], [0.883, 7.934, 7.848], [4.309, 4.156, 8.029], [0.032, 4.107, 1.295], [4.955, 6.621, 7.456], [1.922, 2.748, 2.266], [2.396, 4.849, 0.8], [6.609, 5.343, 8.238], [2.772, 5.942, 2.796], [1.634, 0.255, 1.883], [3.165, 4.248, 4.655], [0.865, 0.731, 5.859], [6.152, 1.141, 1.527], [3.398, 2.486, 6.41], [6.958, 2.62, 5.381], [5.713, 2.434, 7.37], [3.025, 7.34, 0.692], [7.899, 8.264, 2.569], [6.884, 6.063, 2.077], [5.034, 0.677, 5.669], [7.195, 0.589, 4.679], [3.796, 1.121, 2.106], [2.958, 5.58, 6.709], [4.753, 0.424, 8.264], [0.755, 6.483, 1.366], [3.691, 7.058, 4.72], [4.636, 5.74, 1.42], [7.978, 3.275, 7.489], [5.491, 7.949, 3.333], [8.37, 1.587, 0.813], [2.313, 1.623, 8.346], [7.193, 0.915, 7.089], [7.099, 7.713, 0.359], [5.42, 2.112, 3.642], [6.591, 4.349, 3.717], [2.988, 8.257, 6.648], [2.669, 1.57, 4.445], [7.482, 7.114, 6.477], [1.343, 6.414, 5.5], [1.286, 3.7, 5.657], [0.535, 5.006, 3.374]]}}, "run_times": ["melt and quenches on learned NEPs in LAMMPS, and an anneal on PET-MAD-S 1.6, 6 runs (100 atoms): 6,273 to 6,446 s each on 4 vCPUs (AMD EPYC).", "r²SCAN+rVV10 relaxation in VASP, 4 runs (100 atoms): 381 to 1,038 s each on 16 vCPUs (AMD EPYC).", "r²SCAN response to a field in VASP, 3 runs (100 atoms): 416 to 973 s each on 16 vCPUs (AMD EPYC).", "r²SCAN+rVV10 force constants in VASP, 2 runs (100 atoms): 483 to 561 s each on 16 vCPUs (AMD EPYC).", "r²SCAN+rVV10 elastic constants in VASP, 4 runs (100 atoms): 419 to 735 s each on 16 vCPUs (AMD EPYC, Intel Xeon).", "HSE06 levels in VASP, 3 runs (100 atoms): 52 to 63 s each on 16 vCPUs (AMD EPYC, Intel Xeon).", "r²SCAN optical spectrum in VASP, 3 runs (100 atoms): 153 to 284 s each on 16 vCPUs (AMD EPYC, Intel Xeon).", "r²SCAN+rVV10 force constants in VASP, with no result: 760 s on 16 vCPUs (AMD EPYC)."]}